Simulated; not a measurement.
{"formula": "CaGaSb", "space_group": "Cmcm", "property": "Mössbauer parameters", "of": {"nucleus": "121Sb"}, "method": {"name": "r²SCAN+rVV10", "program": "dft", "known_error": "In our tests its isomer shifts missed 16 measured ones by 0.5 mm/s on average, and its quadrupole couplings missed 83 measured ones of various elements, three of them Sb's, by 10% in the median."}, "notes": ["The parameters are for atoms at rest. Velocities are for the γ ray of 37.13 keV. The coupling is eQVzz, for the ground level's tabulated quadrupole moment Q of −543 mb (Stone, IAEA, INDC(NDS)-0833, 2021).", "The isomer shift is against InSb, from the density at the nucleus by a straight line that is fitted to the measured shifts of 16 sites. In our tests that line put InSb itself at +0.47 mm/s, and not at zero. How well it ranks similar crystals hasn't been tested.", "Spin–orbit coupling is left out, which can move the gradients at and beside Sb. In our tests it moved some heavy elements' by next to nothing, and Bi's in Bi₂Se₃ by over half."], "values": {"sites": {"Sb": {"isomer_shift_mm_per_s": 1.17, "quadrupole_coupling_mm_per_s": 8.51, "Vzz_1e21_V_per_m2": -19.4, "asymmetry": 0.3, "Vzz_axis": "along c"}}}, "structure": {"cell": {"a": 4.217, "b": 16.481, "c": 4.688}, "sites": [["Ca", "4c", 0, 0.1652, 0.25], ["Ga", "4c", 0, 0.9678, 0.25], ["Sb", "4c", 0, 0.3596, 0.25]], "relaxed_in": "r²SCAN+rVV10", "starting_structure": "a calculated one from the Alexandria database"}, "ground_state": {"method": "r²SCAN+rVV10", "program": "dft", "energy_above_hull_meV_per_atom": 0, "magnetic_order": "none"}, "notes_on_the_results": {"notes": ["By Löwdin's projections, Sb's valence shell holds 1.50 s and 3.89 p electrons, of which the p orbital along the axis of Vzz holds 1.48 electrons, and the two across it 1.21 each on average. These counts move charge from anions to cations, so they compare only between sites with like neighbours, and to about 0.03 electron. In our tests such counts followed large changes of a gradient, but not always those of about 10%. In a few test crystals an s electron was worth about −19 mm/s of shift, and a p electron +1."]}, "run_times": {"this_property": ["r²SCAN+rVV10 single point with electric field gradients, 2 runs (6 atoms): 14 s (1,188 k-points) and 18 s (2,520 k-points) on 16 vCPUs (AMD EPYC).", "r²SCAN+rVV10 single point (6 atoms, 540 k-points): 25 s on 4 vCPUs (AMD EPYC).", "Together these used 10 vCPU-minutes."]}}